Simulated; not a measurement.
{"formula": "BiScS2", "space_group": "P1", "property": "band gap under pressure", "method": {"name": "r²SCAN+rVV10, from cells of slightly less and more volume with the shape and atoms relaxed, at 0 K", "program": "dft", "known_error": "In our tests of r²SCAN on nine mostly stiff crystals without moments, the gap's dE/d ln V was on average 1.0 eV from the measured one and its dE/dP 7 meV per GPa, though a soft crystal's error per GPa can be many times that."}, "notes": ["The remaining notes are on the crystal's structure and ground state.", "Without spin–orbit coupling, the gap in r²SCAN+rVV10 of a compound of Pb, Bi or Po can be far wider than the real one, as it is in PbTe and Bi₂Te₃.", "With spin–orbit coupling a gap in r²SCAN+rVV10 is usually too narrow, so it needn't be nearer the real one than the gap without."], "caution": "Some of these results are doubtful; see the notes after them.", "values": {"gap_slope_with_pressure_meV_per_GPa": -129, "gap_slope_with_log_volume_eV": 5.86, "least_direct_gap_slope_with_log_volume_eV": 1.9, "hydrostatic_bulk_modulus_GPa": 45.6}, "structure": {"cell": {"a": 3.888, "b": 6.368, "c": 8.165, "alpha": 93.1, "beta": 96.23, "gamma": 90.58}, "sites": [["Bi", "1a", 0, 0, 0], ["Bi", "1a", 0.4846, 0.6393, 0.0018], ["Sc", "1a", 0.1082, 0.4348, 0.4988], ["Sc", "1a", 0.6086, 0.9429, 0.505], ["S", "1a", 0.0673, 0.082, 0.3263], ["S", "1a", 0.1505, 0.7876, 0.6719], ["S", "1a", 0.5751, 0.594, 0.3259], ["S", "1a", 0.6464, 0.2917, 0.6642]], "relaxed_in": "r²SCAN+rVV10", "starting_structure": "a calculated one from the Alexandria database"}, "ground_state": {"method": "r²SCAN+rVV10", "program": "dft", "energy_above_hull_meV_per_atom": 54, "band_gap_eV": 0.35, "band_gap_with_spin_orbit_eV": 0.0, "magnetic_order": "none"}, "notes_on_the_results": {"notes": ["With 1% less and more volume (steps of 0.01 in ln V), and the shape and atoms relaxed, the pressure changes by +0.47 and −0.44 GPa, which is a bulk modulus of 45.6 GPa. Each 1% of volume changes a by 0.33%, b by 0.40% and c by 0.31%, and the angles too.", "The r²SCAN+rVV10 gap changes by −59 meV when squeezed and by +58 meV when stretched, so dE/d ln V is 5.86 eV and dE/dP is −128.6 meV per GPa.", "The least direct gap changes by −19 meV when squeezed and by +20 meV when stretched, so its dE/d ln V is 1.90 eV and its dE/dP is −41.8 meV per GPa.", "Spin–orbit coupling closes the gap in r²SCAN+rVV10, so these values, which leave it out, may be far off."]}, "run_times": {"this_property": ["r²SCAN+rVV10 relaxation in a fixed cell, 9 runs (8 atoms, 192 k-points): from 13 s (1 step) to 46 s (7 steps) on 16 vCPUs (AMD EPYC), summing to 4.2 min.", "r²SCAN+rVV10 single point with band energies, 3 runs (8 atoms, bands at 83 k-points): from 8 s to 10 s (both of those: 108 k-points) on 16 vCPUs (AMD EPYC), summing to 28 s.", "Together these used 74 vCPU-minutes."]}}